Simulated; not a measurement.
{"formula": "Ba4LaMn3O12", "space_group": "R-3m", "property": "magnetocrystalline anisotropy and orbital moments", "method": {"name": "r²SCAN with spin–orbit coupling, by second variation with a local stand-in for r²SCAN's exchange–correlation kernel in the spins' response", "program": "dft", "known_error": "On 20 ferromagnetic metals in our tests, given their measured structures and orders, it had the measured easy direction for 15 and the anisotropy constant within a factor of two for 10, but another order can reverse its sign."}, "notes": ["These values belong to the calculated collinear order, which may well not be the real one, and another order would have others.", "The finest k-mesh has 1,568 points, with 162 empty bands and a smearing of 0.1 eV.", "An element's sites are numbered as they come in the structure.", "The remaining notes are on the crystal's structure and ground state.", "r²SCAN+U can choose the wrong magnetic order, or give one to a crystal that really has none."], "caution": "The crystal's structure or ground state is in some doubt; see the notes after the results.", "values": {"anisotropy_constant_MJ_per_m3": null}, "structure": {"cell": {"a": 5.828, "c": 29.748}, "sites": [["Ba", "6c", 0, 0, 0.131], ["Ba", "6c", 0, 0, 0.2737], ["La", "3a", 0, 0, 0], ["Mn", "3b", 0, 0, 0.5], ["Mn", "6c", 0, 0, 0.4137], ["O", "18h", 0.146, 0.854, 0.4598], ["O", "18h", 0.1553, 0.8447, 0.6166]], "relaxed_in": "r²SCAN+U (U = 1.7 eV on Mn)", "starting_structure": "a guess, made by putting other elements into another crystal's structure, and relaxing or resizing it with learned potentials"}, "ground_state": {"method": "r²SCAN+U", "program": "dft", "energy_above_hull_meV_per_atom": 45, "magnetic_order": "ferromagnetic", "kind_of_order_is_decided_in_this_method": false}, "notes_on_the_results": {"notes": ["None of the figures below is given as a value, since it is an oxide or a halide that comes out as a metal, which is often false and then spoils the anisotropy.", "Spin–orbit coupling is added to the collinear state by second variation. In r²SCAN the spin moments within atomic spheres are Mn1 2.38, Mn2 2.23 μB. This calculation leaves out the U, so its moments and gap differ from the ground state's. The net spin moment gives μ₀M = 0.32 T.", "The easy axis comes out as c. Spins at right angles to it, along a, cost 0.247 meV per magnetic atom more, so K = 0.41 MJ/m³, to within about 0.14 from the k-points and their smearing.", "Orbital moments within atomic spheres, in second variation, with the spins along c and then along a, and positive where parallel to the atom's spin: Mn1 −0.013 and −0.015; Mn2 −0.023 and −0.027 μB.", "The remaining notes are on the crystal's structure and ground state.", "The magnetic order is undecided, since the lowest states are too close to rank with confidence.", "The ground state's Fermi level lies about 0.2 eV below a gap of about 2.7 eV, with 1 hole between them for every 20 atoms. A functional without exact exchange, or a high symmetry, can spread out a carrier that the real crystal traps.", "The crystal comes out as a metal with its U, which suits insulators: a U favours moments, and an order of charges or orbitals that would open a gap can be missed."]}, "run_times": {"this_property": ["r²SCAN single point with force-theorem magnetic anisotropy, 2 runs (20 atoms, 196 k-points, spin-polarised): 63 s and 2.4 min (1,568-point k-mesh for the non-self-consistent bands) on 16 vCPUs (AMD EPYC).", "pymatgen, Ewald sums of magnetic dipoles: 1 s on 4 vCPUs (AMD EPYC).", "Together these used 55 vCPU-minutes."]}}